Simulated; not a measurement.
{"formula": "Cs3Mg2Br5Cl2", "space_group": "I4/mmm", "property": "refractive index and optical absorption", "method": {"name": "r²SCAN+rVV10 by independent particles, moved to HSE06's gap, without excitons, local fields, phonons or spin–orbit coupling", "program": "dft", "known_error": "In our tests on 54 crystals with direct gaps over 1.2 eV, it missed the refractive index measured below the gap by 3% on average, while Abbe numbers were about a quarter too high, and absorption near the edge was often only half the measured."}, "notes": ["The onsets rest on HSE06's gap, which is too narrow in such halides, and leave out excitons, which lower a real edge and so take back part of that error. In our tests on five, that gap lay from 1.5 eV under the measured edge of absorption to 0.3 above it.", "The remaining notes are on the crystal's structure and ground state.", "The gap of a halide in r²SCAN+rVV10 is typically 25 to 35% too narrow, by our tests."], "caution": "Some of these results are doubtful; see the notes after them.", "structure": {"cell": {"a": 5.335, "c": 27.449}, "sites": [["Cs", "2a", 0, 0, 0], ["Cs", "4e", 0, 0, 0.1858], ["Mg", "4e", 0, 0, 0.4001], ["Br", "2b", 0, 0, 0.5], ["Br", "8g", 0, 0.5, 0.0959], ["Cl", "4e", 0, 0, 0.3109]], "relaxed_in": "r²SCAN+rVV10", "starting_structure": "a calculated one from the Alexandria database"}, "values": {"refractive_index_at_long_wavelengths": 1.75, "electronic_permittivity": 3.05, "refractive_index_at_589_nm": 1.78, "refractive_index_at_589_nm_by_polarisation": {"across c": 1.78, "along c": 1.77}, "birefringence_at_long_wavelengths": 0.004, "birefringence_at_589_nm": 0.005, "abbe_number": 37, "onset_of_direct_absorption_at_1_per_μm_eV": 4.91, "onset_above_band_gap_eV": 0.28, "onset_of_direct_absorption_at_10_per_μm_eV": 6.33, "direct_absorption_at_589_nm_per_μm": 0, "efficiency_of_an_ideal_solar_cell_0.5_μm_thick_by_direct_absorption_percent": 0.0}, "ground_state": {"method": "r²SCAN+rVV10", "program": "dft", "energy_above_hull_meV_per_atom": 39, "magnetic_order": "none"}, "notes_on_the_results": {"notes": ["Every transition is moved up by 0.44 eV, which makes the least direct gap 4.89 eV, as in HSE06. The band gap in HSE06 is 4.63 eV, and without phonons nothing is absorbed between the two.", "The transition across r²SCAN+rVV10's least direct gap, at Γ, is allowed: its Kane energy 2|p|²/m is 3.43 eV, as a mean over polarisations (5.1 across c and 0.00 along c). That is summed over the 2 transitions within about 0.03 eV of the lowest. Another strong transition lies only 0.15 eV higher, and isn't counted.", "Some polarisation reaches 1 per μm at 4.90 eV, and at 5.04 eV all of them do, a spread of 0.14 eV. By axis, it is first reached at 4.90 eV across c and 5.04 eV along c.", "Up to 12 eV, the mean ε₂, smoothed by 0.1 eV, has a peak of 5.0 at 8.7 eV.", "Spin–orbit coupling, which is left out, narrows the band gap by 0.09 eV, and may move the onsets by as much."]}, "run_times": {"this_property": ["HSE06 single point with band energies (12 atoms, 25 k-points, bands at 4 k-points): 18 s on 16 vCPUs (AMD EPYC).", "r²SCAN+rVV10 single point with independent-particle optics (12 atoms, 49 k-points, 116 bands, k·p interpolation between the k-points): 53 s on 4 vCPUs (Intel Xeon).", "r²SCAN+rVV10 single point with independent-particle optics (12 atoms, 49 k-points, 1 k-point for the optics, 33 empty bands): 37 s on 4 vCPUs (Intel Xeon).", "Together these used 11 vCPU-minutes."]}}